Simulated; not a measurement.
{"formula": "BaMn2O4", "space_group": "P2_1/m", "property": "lattice thermal conductivity", "of": {"temperature_K": 600}, "method": {"name": "the phonons' Boltzmann equation with three-phonon, four-phonon and isotope scattering but none by spins, and wave-like tunnelling between branches, on forces from r²SCAN+U", "program": "The DFT code, phono3py 4.13 and FourPhonon 1.3, with our own scripts for the force constants", "known_error": "In our test of r²SCAN near 300 K on 7 crystals with such strongly damped phonons, it was typically a factor of 1.4 from the measured value, and mostly too low. None of those was a metal or a magnet, or held hydrogen."}, "notes": ["The crystal is taken as perfectly ordered, and any mixing of its elements on one kind of site, as in a solid solution, would usually lower the conductivity, and greatly if their masses differ widely.", "The conductivity is a mean over directions, for the perfect lattice as it is at 0 K, whether or not that survives to this temperature.", "The force constants were fitted to the forces in 50 randomly displaced supercells, with Born charges found by perturbation theory with PBEsol+U, on the crystal as relaxed in that, with a U of 3.9 eV on Mn.", "The strongest bonds set the cubic forces' share, which says little of a loosely held atom.", "The carriers' medians are weighted by the heat that each mode carries, and that of the free path needn't be the product of the other two. These medians follow whichever modes still carry the heat, so more scattering can raise them.", "The carriers' speed along a direction is only its part that way, and the figures that name no direction are of the mean.", "Branches are counted from the lowest at each wavevector.", "The phonons' mesh has 567 wavevectors, and a listed mode's share of the heat is that of all its equivalent wavevectors together. The modes nearest Γ also stand for the longer waves that the mesh misses, so their shares, and those of the lowest frequencies, depend on the mesh. The four-phonon rates are sampled at random, so the lifetime and share of a mode that is scattered mostly that way can be far off.", "Tunnelling between branches is in the conductivity, and is left out of the shares of the heat and of the medians.", "An element's sites are numbered in the order in which the structure lists them.", "The heat capacity and the diffusivity too are the vibrations' alone.", "Wavevectors q are in the reciprocal axes of the conventional cell.", "The remaining notes are on the crystal's structure and ground state.", "In our tests on oxides, the gap in r²SCAN with a U missed measured ones by 0.5 eV on average, and was about as often too wide as too narrow.", "r²SCAN+U can choose the wrong magnetic order, or give one to a crystal that really has none."], "caution": "Some of these results are doubtful; see the notes after them.", "values": {"conductivity_W_per_m_K": 3.1, "conductivity_by_axis_W_per_m_K": {"a": 5.6, "b": 1.9, "c": 1.9}, "principal_conductivities_W_per_m_K": [1.7, 1.9, 5.6], "isotopically_pure_conductivity_W_per_m_K": 3.1, "conductivity_in_100_nm_grains_W_per_m_K": 2.8, "conductivity_by_axis_within_one_100_nm_grain_W_per_m_K": {"a": 5.3, "b": 1.7, "c": 1.5}, "frequency_below_which_heat_is_carried_in_100_nm_grains_cm-1": {"50%": 175, "90%": 436}, "percent_of_heat_by_the_lowest_three_branches_in_100_nm_grains": 34, "lattice_thermal_diffusivity_mm2_per_s": 1.1, "isochoric_heat_capacity_MJ_per_m3_K": 2.79, "heat_carriers": {"median_free_path_nm": 4.0, "median_speed_km_per_s": 3.0, "median_lifetime_ps": 1.2, "percent_of_heat_capacity_that_carries_half_the_heat": 4.1}, "heat_carriers_along_the_best_direction": {"median_speed_km_per_s": 3.1, "median_lifetime_ps": 0.79, "percent_of_heat_capacity_that_carries_half_the_heat": 3.4}, "heat_carriers_along_the_worst_direction": {"median_speed_km_per_s": 2.3, "median_lifetime_ps": 5.5, "percent_of_heat_capacity_that_carries_half_the_heat": 0.13}, "frequency_below_which_heat_is_carried_cm-1": {"50%": 120, "90%": 418}, "percent_of_heat_by_frequency_cm-1": {"0 to 50": 25, "50 to 100": 23, "100 to 150": 5, "150 to 200": 6, "200 to 250": 8, "250 to 300": 7, "300 to 350": 11, "350 to 400": 4, "400 to 450": 3, "450 to 500": 3, "over 500": 4}, "percent_of_heat_by_branch": {"1": 12, "2": 14, "3": 13, "4": 5, "5": 3, "6": 1, "7 to 42": 51}, "modes_that_carry_the_most_heat": [{"branch": 3, "at": "q = (0, 0, 1/7)", "equivalent_wavevectors": 2, "frequency_cm-1": 41, "speed_km_per_s": 6.2, "lifetime_ps": 18, "percent_of_heat": 3.3}, {"branch": 2, "at": "q = (1/9, 0, −1/7)", "equivalent_wavevectors": 2, "frequency_cm-1": 32, "speed_km_per_s": 4.0, "lifetime_ps": 18, "percent_of_heat": 1.5}, {"branch": 2, "at": "q = (0, 1/9, 0)", "equivalent_wavevectors": 2, "frequency_cm-1": 24, "speed_km_per_s": 2.9, "lifetime_ps": 26, "percent_of_heat": 1.4}, {"branch": 2, "at": "q = (1/9, 0, 0)", "equivalent_wavevectors": 2, "frequency_cm-1": 20, "speed_km_per_s": 3.0, "lifetime_ps": 30, "percent_of_heat": 1.3}, {"branch": 3, "at": "q = (0, 1/9, 1/7)", "equivalent_wavevectors": 4, "frequency_cm-1": 50, "speed_km_per_s": 5.1, "lifetime_ps": 5.1, "percent_of_heat": 1.3}, {"branch": 3, "at": "q = (1/9, 0, 0)", "equivalent_wavevectors": 2, "frequency_cm-1": 43, "speed_km_per_s": 5.1, "lifetime_ps": 10, "percent_of_heat": 1.3}, {"branch": 2, "at": "q = (0, 0, 1/7)", "equivalent_wavevectors": 2, "frequency_cm-1": 14, "speed_km_per_s": 2.1, "lifetime_ps": 50, "percent_of_heat": 1.1}, {"branch": 1, "at": "q = (1/9, 0, 0)", "equivalent_wavevectors": 2, "frequency_cm-1": 16, "speed_km_per_s": 3.2, "lifetime_ps": 19, "percent_of_heat": 1.0}], "heat_capacity_weighted_anharmonic_linewidth_percent_of_frequency": 5.9, "cubic_forces_at_classical_thermal_displacements_percent_of_harmonic": 22, "four_phonon_percent_of_heat_carrying_phonons_scattering": 17, "tunnelling_percent_of_conductivity": 19}, "structure": {"cell": {"a": 5.696, "b": 4.641, "c": 7.52, "beta": 100.88}, "sites": [["Ba", "2e", 0.2264, 0.25, 0.4091], ["Mn", "2e", 0.3484, 0.25, 0.8843], ["Mn", "2e", 0.8456, 0.25, 0.8951], ["O", "2e", 0.0442, 0.25, 0.7098], ["O", "2e", 0.1433, 0.25, 0.0625], ["O", "2e", 0.5601, 0.25, 0.7085], ["O", "2e", 0.6379, 0.25, 0.0652]], "relaxed_in": "r²SCAN+U (U = 1.7 eV on Mn)", "starting_structure": "a calculated one from the Open Quantum Materials Database"}, "ground_state": {"method": "r²SCAN+U", "program": "dft", "energy_above_hull_meV_per_atom": 11, "magnetic_order": "antiferromagnetic"}, "notes_on_the_results": {"notes": ["The direction of the lowest principal value lies 1° from the normal to a and b.", "The forces are those of the antiferromagnetic state that was calculated, at 0 K. Its spins or orbitals then have less symmetry than the crystal, so the fit averages the force constants over their domains, and misses the harmonic forces by 2.4%. Heat that the spins carry is left out, and so is their scattering of phonons. That scattering would lower the lattice's part, above all where the spins are disordered. In our test at 300 K, MnF₂, MnO and MnTe, and NiO and Fe₂O₃ with a U, came out at 0.7 to 1.4 times their measured conductivities, but Cr₂O₃ at 3.4 times.", "The conductivity would be 21% higher without four-phonon scattering, and 1% lower in the relaxation-time approximation.", "Our own correction for the longest sound waves, which phono3py's mesh samples poorly, gives 7% of the conductivity.", "The grains' walls are taken to scatter every phonon. The conductivity in grains includes 0.60 W/(m K) of tunnelling, which was calculated again with the walls' scattering added to the modes' widths. The values by axis within one grain include tunnelling.", "Tunnelling isn't calculated again for the mean values without four-phonon scattering and with one isotope of each element, but is held at 0.60 W/(m K).", "By the fitted force constants, the lowest optical mode at Γ is 71 cm⁻¹, moving the atoms mostly along a, with 55% of its kinetic energy on Ba, 30% on Mn (16% on Mn2 and 14% on Mn1) and 15% on O; and the lowest mode of the waves that double the cell, at q = (0, 0, 1/2), is 40 cm⁻¹, moving the atoms mostly along b, with 47% of its kinetic energy on Mn (30% on Mn1 and 18% on Mn2), 32% on O (11% on O2) and 21% on Ba. A mode can be low because its atoms are heavy, so these shares needn't show which atom is held most loosely.", "At 600 K its phonons are strongly damped. Heat then also shifts their frequencies, which is left out, and can change the value by a third or more.", "A separate calculation of its harmonic spectrum, by frozen waves, found no imaginary mode at its own wavevectors.", "The remaining notes are on the crystal's structure and ground state.", "Only estimates put some other structures of this formula higher, so one may still be lower. They rest partly on a stored DFT result in the DFT code's r²SCAN+U+rVV10, shifted by a fit to the scale of the DFT code's r²SCAN+U, and partly on structures that a learned potential relaxed, and DFT didn't."]}, "run_times": {"this_property": ["Drawing of randomly displaced supercells: 2 s on 4 vCPUs (AMD EPYC).", "r²SCAN+U single point, 11 runs (spin-polarised): from 69 s (112 atoms, 2×2×2 k-mesh) to 2.8 min (140 atoms, 6 k-points) on 16 vCPUs, summing to 22 min.", "r²SCAN+U single point, 34 runs (spin-polarised): from 80 s (84 atoms, 6 k-points) to 17 min (140 atoms, 4 k-points) on 4 vCPUs, summing to 2.4 h.", "r²SCAN+U single point, 9 runs (spin-polarised): from 5 s (140 atoms, 4 k-points) to 7 s (140 atoms, 6 k-points) on one H100 GPU, summing to 52 s.", "PBEsol+U single point, 3 runs (28 atoms, spin-polarised): from 35 s to 44 s (both of those: 24 k-points) on 4 vCPUs, summing to 1.9 min.", "PBEsol+U search for the lowest filling of the orbitals (28 atoms, 8 k-points, spin-polarised, light settings): 26 s on 4 vCPUs (Intel Xeon 6975P-C).", "PBEsol+U relaxation (28 atoms, 24 k-points, spin-polarised, 6 steps): 4 s on one H100 GPU.", "PBEsol+U single point with band energies (28 atoms, 112 k-points, bands at 106 k-points, spin-polarised): 32 s on 16 vCPUs (AMD EPYC).", "PBEsol+U single point with band energies (28 atoms, 112 k-points, bands at 45 k-points, spin-polarised): 1.9 min on 4 vCPUs (Intel Xeon Platinum 8488C).", "PBEsol+U DFPT permittivity and Born charges with their ground state (28 atoms, 72 k-points, 288-point k-mesh for the field's response in a reduced basis, spin-polarised): 8.4 min on one H100 GPU.", "phono3py and FourPhonon, phonon Boltzmann transport with three-phonon scattering and randomly sampled four-phonon processes, after a fit of force constants to given forces (14 atoms, 567 three-phonon q-points): 8.8 min on 16 vCPUs (AMD EPYC).", "Together these used 18 vCPU-hours and 9.3 min of an H100."]}}